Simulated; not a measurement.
{"formula": "Nb2CoP", "space_group": "P2_1/m", "property": "plasma frequency and Fermi velocity", "method": {"name": "r²SCAN", "program": "The DFT code and BoltzTraP2 26.3.1", "known_error": "In our tests on 28 metals, its plasma frequencies missed the measured ones by 13% in the median and were mostly too high, most of all in the magnets Fe and FeSn, at 1.7 and 2.6 times the measured."}, "notes": ["BoltzTraP2 interpolated the bands from 1284 irreducible k-points. The sums over the Fermi surface are at 300 K, without spin–orbit coupling. The plasma frequency is Drude's, unscreened. All electrons are taken to have one mean free path λ, which isn't calculated. Correlations that make electrons heavier are left out.", "These are the figures of the magnetic order that is given, and can change much with that order.", "The remaining notes are on the crystal's structure and ground state.", "r²SCAN puts the magnetic metals Cr, Fe and Co too low in energy beside many of their compounds, so one that has been made can seem unstable, most of all where that element is among its competing phases.", "r²SCAN can give a metal moments that are too large, or that the real one lacks, and can choose the wrong order."], "caution": "The crystal's structure or ground state is in some doubt; see the notes after the results.", "values": {"plasma_frequency_eV": 3.13, "rms_fermi_velocity_1e5_m_per_s": 3.21, "resistivity_times_mean_free_path_1e-16_ohm_m2": 17.1, "lowest_plasma_frequency_eV": 2.56, "highest_plasma_frequency_eV": 3.9, "resistivity_times_mean_free_path_along_best_axis_1e-16_ohm_m2": 11.3, "resistivity_times_mean_free_path_along_worst_axis_1e-16_ohm_m2": 24.7, "spin_polarisation_of_current_percent": 15}, "structure": {"cell": {"a": 4.967, "b": 3.515, "c": 7.062, "beta": 110.52}, "sites": [["Nb", "2e", 0.225, 0.25, 0.4262], ["Nb", "2e", 0.7247, 0.25, 0.9264], ["Co", "2e", 0.6439, 0.25, 0.2925], ["P", "2e", 0.144, 0.25, 0.7866]], "relaxed_in": "r²SCAN", "starting_structure": "a calculated one from the Alexandria database"}, "ground_state": {"method": "r²SCAN", "program": "dft", "energy_above_hull_meV_per_atom": 13, "magnetic_order": "ferromagnetic", "kind_of_order_is_decided_in_this_method": false}, "notes_on_the_results": {"notes": ["The plasma frequency is 3.90 eV along b, 2.76 at 15° from the normal to the bc plane and 2.56 at 15° from c, with a root mean square of 3.13.", "The resistivity times λ is 11.3 × 10⁻¹⁶ Ω m² along b, 21.5 at 7° from the normal to the bc plane and 24.7 at 7° from c, with a harmonic mean of 17.1.", "The mean plasma frequency is 2.38 eV for the majority spin and 2.04 eV for the minority spin, which add in squares. In these sums the two spins have 0.29 and 0.24 states per eV and atom, with root-mean-square velocities of 3.28 and 3.12 × 10⁵ m/s. With one relaxation time, the current's spin polarisation is 15%, in favour of the majority spin.", "The remaining notes are on the crystal's structure and ground state.", "The magnetic order is undecided, since the lowest states are too close to rank with confidence."]}, "run_times": {"this_property": ["r²SCAN single point with band energies, 6 runs (8 atoms, 960 k-points, spin-polarised): from 23 s (bands at 180 k-points) to 30 s (bands at 642 k-points) on 16 vCPUs (AMD EPYC), summing to 2.8 min.", "BoltzTraP2, band interpolation and Boltzmann transport, 3 runs (8 atoms, 12 bands): from 3 s (180 irreducible k-points) to 10 s (1,284 irreducible k-points) on 4 vCPUs (AMD EPYC), summing to 17 s.", "Together these used 46 vCPU-minutes."]}}